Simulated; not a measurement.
{"material": "amorphous SiO₂/largely crystalline HfO₂ with an oxide layer of In, at 3.6×10¹⁴ cations/cm²", "family": "thinner and thicker dipole layers between amorphous silica and largely crystalline hafnia", "design": {"dopant": "In", "codopant": null, "share": 50, "cations": 4}, "added_cations_1e14_per_cm2": {"In": 3.63}, "method": "Learned potentials made this structure. NEP89 quenched the two films, and PET-MAD relaxed them, and then, with every mass set to 25 u, melted the middle of the stack at 5000 K, held it at 3200 K for 4.5 ps, cooled it to 1400 K in 9 ps and then to 100 K, and relaxed it. r²SCAN at 500 eV (PAW, Γ point, dipole correction) then relaxed it for up to 12 steps, towards 0.12 eV/Å. Atoms tagged 0 stayed where the potentials put them, and those tagged 2 moved as one body. The undoped stacks' and crystalline oxides' values were calculated beforehand in the DFT code, with the same PAW files. A threshold shift is the vacuum step of a blank, which is the same stack with a layer of HfO₂, less this stack's. The blank's layer has as many cations as this one. What HSE06 adds to the blank is taken from a blank with eight. No cell was tested for whether bonds still join the silica to the hafnia.", "check_against_measurements": "At this dose the method failed its check. With La, Al and Y, mean shifts from the blank were 0.165 V off, where predicting no shift gives 0.166, though the three came out in the measured order. From the stack with no layer, which wasn't the check's zero, they were 0.05 V off. The measured values were interpolated or scaled from other doses, and the other elements and quantities are unchecked at this one. No measured shift was compared for In.", "limits": "There is no silicon channel, gate metal or fixed charge, and the layer was put at the interface by hand. The potentials have no explicit long-range electrostatics. PET-MAD's energies favour large dipoles more than r²SCAN's do, so it probably exaggerates differences between layers. The slab's free faces can set its gap. The melt's height is fixed by an assumed volume for each oxide, which the added thickness mostly repeats.", "note": "This is one small glass. Its step scatters from glass to glass by 0.6 to 1.2 V, depending on the layer, so only the mean of many is a prediction. A state's shares are as the DFT code divides it among the atoms, and another division would give other shares.", "zero_of_the_shifts": "The blank only adds HfO₂ to HfO₂, which should shift nothing, yet its vacuum step lies 0.21 ± 0.05 V from that of the stack with no layer, for an unknown cause. So the zero of these shifts is unsure by about that much, and those from the blank were mostly more negative than the measured ones. This layer's mean shift is negative from the blank and positive from the stack with no layer, so the calculation doesn't show which way it moves a threshold.", "threshold_shift_of_all_cells_V": {"mean": -0.152, "standard_error": 0.062, "cells": 127, "mean_from_the_stack_with_no_layer": 0.06}, "r2SCAN": {"vacuum_step_hafnia_less_silica_eV": -1.381, "slab_gap_eV": 3.164, "highest_filled_state_shares": {"O": 0.95, "Si": 0.0, "Hf": 0.01, "In": 0.03}, "lowest_empty_state_shares": {"O": 0.55, "Si": 0.02, "Hf": 0.1, "In": 0.33}, "threshold_shift_V": -0.351, "largest_force_left_eV_per_angstrom": 0.106, "dopants": {"In": {"effective_coordination_number": 4.51, "oxygen_bond_angstrom": 2.129, "share_of_its_oxygens_on_Si": 0.29, "share_of_its_oxygens_on_Hf": 0.71}}, "Si_O_Si_bridges": 43, "oxygens_on_one_Si": 10, "O_O_bonds": 0}, "structure_from_the_learned_potentials": {"cell_angstrom": [10.5, 10.5, 28.0], "elements": "O O O O Si O O Si Si Si O O Si O O O O Si Si O O O O O Si Si O Si O O O O O Si Si Si O Si Si Si Si O O O O O O Si O O O O O O O O O O Si Si Si O O Si O O Si O O O Si O O O O O Hf O O Hf O O O O Hf O O O O O O O Hf O Hf O Hf O O Hf O O Hf Hf Hf Hf O Hf Hf O O Hf O O Hf O O O O O O Hf Hf O Hf O O O O O Hf Hf Hf O O Hf O Hf O O Hf O O O O In O In O O O In O In", "tags": "1011010000011000100100010110010101111111100011011001010111101110100100012111122221221221111122111222111211122112121221212111211212122222122112221111111111", "positions_angstrom": [[2.797, 7.029, 9.96], [8.428, 9.501, 7.539], [1.352, 2.481, 9.646], [9.43, 8.653, 14.333], [6.46, 1.243, 6.063], [7.335, 6.612, 11.825], [7.334, 5.438, 5.78], [0.918, 10.482, 6.577], [5.293, 10.36, 8.308], [8.407, 6.592, 6.238], [3.147, 2.494, 6.146], [9.257, 4.857, 12.4], [6.657, 7.949, 11.176], [2.041, 4.934, 6.116], [6.105, 4.55, 8.03], [6.341, 0.931, 7.655], [5.174, 10.378, 9.955], [0.314, 2.493, 8.39], [7.405, 8.448, 8.235], [1.528, 10.415, 10.212], [0.814, 1.424, 7.3], [8.409, 8.034, 5.408], [5.873, 8.886, 7.846], [4.71, 5.189, 10.239], [0.693, 5.272, 6.984], [5.318, 10.473, 11.603], [5.684, 1.519, 11.997], [3.574, 0.929, 6.191], [9.287, 2.164, 8.783], [5.36, 2.749, 9.754], [3.861, 0.274, 7.667], [3.984, 10.233, 12.5], [2.281, 0.068, 5.679], [0.486, 9.496, 9.357], [2.67, 8.118, 16.191], [0.295, 5.325, 12.418], [3.46, 6.089, 12.315], [1.245, 6.66, 9.748], [9.103, 1.183, 10.073], [7.649, 5.077, 12.326], [2.974, 0.781, 13.284], [7.872, 6.982, 7.73], [10.147, 10.115, 5.629], [5.003, 0.852, 5.393], [6.506, 9.361, 12.058], [0.369, 8.002, 9.936], [0.218, 3.897, 7.649], [6.443, 2.454, 10.923], [1.262, 4.24, 13.23], [9.927, 5.966, 6.213], [1.153, 6.205, 8.212], [5.11, 7.642, 10.874], [7.592, 0.254, 5.403], [2.225, 1.639, 12.087], [3.555, 4.084, 8.157], [7.592, 1.402, 10.482], [3.067, 7.631, 14.72], [7.062, 3.871, 11.402], [1.24, 1.39, 10.864], [6.264, 4.364, 6.398], [4.001, 6.487, 10.862], [9.542, 10.19, 9.642], [0.76, 5.588, 10.882], [4.898, 4.13, 9.07], [10.154, 1.532, 11.281], [6.743, 2.852, 5.948], [3.355, 4.049, 6.531], [0.53, 6.613, 13.405], [0.94, 9.397, 7.781], [4.732, 4.597, 5.843], [8.635, 9.6, 5.93], [7.474, 8.357, 9.85], [4.568, 9.598, 20.792], [9.903, 1.566, 14.566], [0.823, 1.533, 17.484], [8.654, 4.345, 18.903], [1.463, 5.416, 17.583], [7.337, 0.852, 22.551], [2.039, 9.597, 20.585], [0.797, 2.599, 22.174], [7.336, 7.855, 22.563], [5.825, 4.433, 18.963], [7.336, 4.348, 22.558], [4.893, 4.353, 22.6], [4.338, 3.106, 15.573], [4.893, 7.847, 22.602], [4.572, 2.601, 20.786], [3.205, 4.57, 18.73], [9.16, 0.777, 19.07], [1.044, 8.44, 16.139], [7.818, 1.991, 17.486], [1.923, 0.075, 14.25], [6.042, 2.599, 22.18], [9.815, 9.598, 20.794], [2.66, 5.853, 14.052], [8.35, 7.953, 18.858], [9.687, 2.609, 18.168], [4.895, 0.851, 22.602], [7.288, 6.108, 20.602], [6.04, 9.598, 22.183], [6.345, 7.758, 14.651], [4.316, 7.899, 19.08], [6.364, 5.978, 15.289], [0.791, 6.099, 22.176], [2.361, 2.477, 18.276], [10.163, 7.051, 15.327], [0.783, 3.843, 18.575], [3.454, 7.849, 21.071], [6.036, 6.1, 22.183], [4.365, 2.277, 17.429], [6.245, 3.575, 16.208], [8.701, 7.851, 21.085], [8.699, 9.839, 16.49], [7.286, 9.6, 20.598], [6.16, 2.675, 18.29], [4.571, 6.101, 20.783], [10.149, 4.353, 22.605], [2.978, 6.797, 17.21], [2.09, 7.852, 22.549], [3.243, 0.772, 19.027], [9.817, 6.103, 20.79], [4.673, 5.999, 18.533], [8.013, 9.902, 18.296], [2.387, 3.454, 16.304], [3.457, 4.35, 21.068], [3.528, 9.361, 16.721], [6.116, 0.112, 18.232], [2.043, 2.602, 20.585], [7.073, 4.841, 13.803], [2.09, 4.346, 22.542], [4.364, 9.776, 18.434], [3.458, 0.849, 21.069], [8.704, 4.351, 21.083], [10.15, 0.851, 22.603], [9.819, 2.603, 20.791], [0.795, 9.597, 22.175], [8.38, 6.255, 15.929], [8.707, 0.85, 21.08], [2.09, 0.847, 22.539], [10.287, 6.467, 17.582], [8.309, 6.124, 18.035], [2.041, 6.106, 20.59], [10.148, 7.847, 22.607], [7.292, 2.605, 20.596], [6.24, 6.406, 17.328], [8.003, 2.322, 15.384], [4.328, 5.076, 14.983], [7.463, 9.466, 14.627], [6.821, 0.872, 14.632], [9.559, 3.536, 16.297], [3.781, 1.922, 14.149], [0.121, 10.238, 15.207], [1.155, 5.562, 15.588], [0.671, 3.139, 15.01]]}, "structure_after_r2SCAN": {"cell_angstrom": [10.5, 10.5, 28.0], "elements": "O O O O Si O O Si Si Si O O Si O O O O Si Si O O O O O Si Si O Si O O O O O Si Si Si O Si Si Si Si O O O O O O Si O O O O O O O O O O Si Si Si O O Si O O Si O O O Si O O O O O Hf O O Hf O O O O Hf O O O O O O O Hf O Hf O Hf O O Hf O O Hf Hf Hf Hf O Hf Hf O O Hf O O Hf O O O O O O Hf Hf O Hf O O O O O Hf Hf Hf O O Hf O Hf O O Hf O O O O In O In O O O In O In", "tags": "1011010000011000100100010110010101111111100011011001010111101110100100012111122221221221111122111222111211122112121221212111211212122222122112221111111111", "positions_angstrom": [[2.836, 7.017, 9.949], [8.428, 9.501, 7.539], [1.364, 2.512, 9.623], [9.316, 8.775, 14.122], [6.46, 1.243, 6.063], [7.395, 6.61, 11.776], [7.334, 5.438, 5.78], [0.918, 10.482, 6.577], [5.293, 10.36, 8.308], [8.407, 6.592, 6.238], [3.147, 2.494, 6.146], [9.272, 4.783, 12.269], [6.659, 7.947, 11.188], [2.041, 4.934, 6.116], [6.105, 4.55, 8.03], [6.341, 0.931, 7.655], [5.164, 10.36, 9.937], [0.314, 2.493, 8.39], [7.405, 8.448, 8.235], [1.552, 10.437, 10.192], [0.814, 1.424, 7.3], [8.409, 8.034, 5.408], [5.873, 8.886, 7.846], [4.709, 5.167, 10.265], [0.693, 5.272, 6.984], [5.308, 10.481, 11.567], [5.671, 1.528, 11.937], [3.574, 0.929, 6.191], [9.287, 2.164, 8.783], [5.356, 2.722, 9.7], [3.861, 0.274, 7.667], [3.978, 10.229, 12.454], [2.281, 0.068, 5.679], [0.509, 9.503, 9.36], [2.593, 8.412, 15.902], [0.277, 5.34, 12.379], [3.366, 6.032, 12.332], [1.279, 6.668, 9.74], [9.123, 1.174, 10.069], [7.68, 5.054, 12.221], [3.015, 0.847, 13.202], [7.872, 6.982, 7.73], [10.147, 10.115, 5.629], [5.003, 0.852, 5.393], [6.531, 9.407, 12.02], [0.417, 8.014, 9.949], [0.218, 3.897, 7.649], [6.449, 2.438, 10.86], [1.248, 4.327, 13.255], [9.927, 5.966, 6.213], [1.153, 6.205, 8.212], [5.106, 7.601, 10.992], [7.592, 0.254, 5.403], [2.306, 1.719, 11.996], [3.555, 4.084, 8.157], [7.608, 1.376, 10.477], [2.974, 7.747, 14.502], [7.059, 3.866, 11.304], [1.274, 1.417, 10.828], [6.264, 4.364, 6.398], [3.982, 6.45, 10.919], [9.558, 10.179, 9.644], [0.789, 5.598, 10.863], [4.898, 4.13, 9.07], [10.189, 1.533, 11.261], [6.743, 2.852, 5.948], [3.355, 4.049, 6.531], [0.376, 6.638, 13.365], [0.94, 9.397, 7.781], [4.732, 4.597, 5.843], [8.635, 9.6, 5.93], [7.451, 8.36, 9.847], [4.5, 10.05, 20.483], [9.831, 1.717, 14.333], [0.818, 2.02, 17.11], [8.535, 4.696, 18.593], [1.274, 6.083, 17.744], [7.269, 1.303, 22.243], [1.971, 10.048, 20.277], [0.729, 3.05, 21.865], [7.268, 8.306, 22.254], [5.832, 4.986, 18.706], [7.268, 4.798, 22.249], [4.825, 4.804, 22.291], [4.498, 3.243, 15.335], [4.825, 8.298, 22.294], [4.504, 3.052, 20.478], [3.157, 4.971, 18.512], [9.216, 1.176, 18.794], [0.964, 8.674, 15.926], [7.773, 2.212, 17.275], [1.883, 0.208, 14.126], [5.974, 3.05, 21.872], [9.747, 10.049, 20.486], [2.604, 5.861, 14.126], [8.205, 8.405, 18.603], [9.648, 2.992, 17.878], [4.827, 1.302, 22.294], [7.22, 6.558, 20.294], [5.972, 10.05, 21.875], [6.326, 7.924, 14.361], [4.195, 8.343, 18.795], [6.352, 6.168, 15.057], [0.724, 6.55, 21.868], [2.391, 2.96, 17.93], [10.072, 7.211, 15.198], [0.747, 4.283, 18.236], [3.386, 8.3, 20.763], [5.968, 6.551, 21.875], [4.458, 2.716, 17.288], [6.339, 3.945, 16.082], [8.633, 8.302, 20.776], [8.67, 10.119, 16.211], [7.218, 10.052, 20.29], [6.24, 3.222, 18.086], [4.503, 6.552, 20.475], [10.081, 4.804, 22.296], [2.904, 7.177, 17.026], [2.022, 8.303, 22.241], [3.143, 1.221, 18.706], [9.749, 6.554, 20.482], [4.567, 6.458, 18.23], [7.963, 10.364, 17.982], [2.552, 3.594, 15.861], [3.389, 4.801, 20.76], [3.455, 9.68, 16.38], [6.027, 0.311, 17.836], [1.975, 3.053, 20.277], [7.103, 4.83, 13.704], [2.022, 4.797, 22.234], [4.236, 10.192, 18.095], [3.391, 1.3, 20.76], [8.637, 4.802, 20.774], [10.082, 1.302, 22.294], [9.751, 3.054, 20.482], [0.727, 10.048, 21.867], [8.286, 6.452, 15.789], [8.639, 1.301, 20.772], [2.022, 1.298, 22.231], [10.046, 6.942, 17.48], [8.055, 6.547, 17.872], [1.973, 6.557, 20.281], [10.08, 8.298, 22.298], [7.224, 3.056, 20.288], [6.098, 6.871, 17.017], [7.976, 2.576, 15.116], [4.407, 5.244, 14.844], [7.371, 9.683, 14.386], [6.73, 1.109, 14.51], [9.479, 3.787, 15.994], [3.891, 1.93, 14.04], [0.0, 10.365, 14.901], [1.119, 5.857, 15.724], [0.694, 3.122, 14.971]]}, "run_times": ["melt and quench of 2 cells with the learned potential PET-MAD, 64 runs (154 atoms): 1,990 to 5,156 s each on 4 vCPUs (AMD EPYC, Intel Xeon).", "r²SCAN relaxation, 127 runs (154 atoms): 94 to 569 s each on 16 vCPUs (AMD EPYC, Intel Xeon).", "HSE06 single point, 4 runs (154 atoms): 332 to 412 s each on 16 vCPUs (AMD EPYC)."]}